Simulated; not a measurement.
{"material": "V2P", "space_group": "Pnma (62)", "method": "Plane-wave PAW DFT in our DFT code, on a perfect, fully ordered crystal, which may really be disordered, or stable only at another pressure or temperature. The main method, r²SCAN, relaxed it at 0 K within its space group, and searched its primitive cell for a lower electronic or magnetic state. Its Fermi surface is in r²SCAN, PBEsol, LAK (the meta-GGA of Lebeda, Aschebrock and Kümmel) and HSE06, all from that structure and any moments, with no further search. Spin–orbit coupling is left out unless it's named. The interpolated bands were cut into sheets at a row of energies, for a thermal mean at 295 K, and Chambers's formula was summed over the electrons' semiclassical orbits on them, without magnetic breakdown. Except in any section on phonons, the scattering isn't calculated. Every state is assumed to have either the same mean free path λ or the same relaxation time, whose size then cancels from the weak-field Hall coefficient. In r²SCAN, PBEsol, LAK and HSE06 the sheets are the program's coarser ones, since the run with the usual ones failed. The Hall tensors for assumed scattering in r²SCAN, PBEsol, LAK and HSE06, at 295 K, and any bands' parts of them, come instead from further runs, in which our own code summed the weak-field limit of Chambers's formula over the sheets' triangles, with no orbits. Those sheets were cut at the usual accuracy.", "definitions": "The Hall tensor R is that of E = (R B) × J, and is negative for electrons. Its mean is a third of its trace. The Hall density is 1/|eR|, from that mean, and counts the carriers only for a single round pocket. ρλ is the resistivity times an equal path, and its mean is that of the mean conductivity. The Hall mobility is the size of the mean R over the mean resistivity, so in an anisotropic metal it mixes directions. It's left out where the anisotropy is extreme, or puts it above the mobility for every choice of axes. The ballistic conductance is per area of the named plane. x lies along a, y in the plane of a and b, and z at right angles to both.", "tests": "Our tests, as shares of a Hall tensor's largest component (or of 0.5e-10 m³/C, if that is more), for assumed scattering: in the main method, finer meshes and sheets moved about 4,000 metals' tensors at 0 K by a median 0.3%, about one in 100 by over 10%, and the worst by 56%. Our own sum over the triangles stands in for the orbits where the usual sheets failed, where ρλ differs over tenfold between directions, or where the tensors at 0 and 295 K lie very far apart. In PBEsol, VASP with BoltzTraP2 repeated 131 cells of up to 8 atoms within a median 2.5% for equal paths and 5% for equal times, though a tenth were over about 20% off, and the worst 73%. The finer settings moved the mean transverse magnetoresistance at 100 T nm by a median 0.3% of itself and up to 20%, where it's over 0.001%. HSE06's k-mesh is twice as coarse as the others', and neither it nor the phonons' meshes were tested.", "lab_check": "Our Hall coefficients missed their lab check, which was fixed beforehand for equal paths. In 15 nonmagnetic compounds at room temperature, two of them silicides and none an aluminide, the main method's differed from the measured ones by a median 59%, with one sign wrong, and 5 of 14 elements' signs were wrong too. For equal times the compounds' differed by 57%, with no sign wrong. With the phonons' own scattering they differed by 39%, with no sign wrong, in the 14 that gave a value. Most of the measurements are of films or were read off figures, and three doubtful ones were left out. Other studies of three of our worst misses, which we looked for only afterwards, differ from those used by up to tenfold and lie nearer to ours, so these figures may overstate our errors up to twofold.", "series": ["Crystals in Pnma with 4 P and 4+4 X in the primitive cell: Hall coefficients"], "doubts": ["Some of these results are doubtful; see the notes after them."], "with_the_phonons'_scattering": "Its phonons weren't calculated, so its stability is unchecked too.", "Hall_coefficient_at_295_K_for_assumed_scattering_1e-10_m3_C": {"r²SCAN": {"equal_mean_free_paths": {"field along a": -0.981, "field along b": -1.19, "field along c": -1.19, "mean": -1.12}, "equal_relaxation_times": {"field along a": -1.75, "field along b": -3.04, "field along c": -1.96, "mean": -2.25}}, "PBEsol": {"equal_mean_free_paths": {"field along a": -1.2, "field along b": -0.738, "field along c": -0.433, "mean": -0.791}, "equal_relaxation_times": {"field along a": -1.95, "field along b": -2.63, "field along c": -1.48, "mean": -2.02}}, "LAK": {"equal_mean_free_paths": {"field along a": -1.41, "field along b": -1.39, "field along c": -1.51, "mean": -1.44}, "equal_relaxation_times": {"field along a": -1.9, "field along b": -3.21, "field along c": -2.06, "mean": -2.39}}, "HSE06": {"equal_mean_free_paths": {"field along a": -1.36, "field along b": -1.47, "field along c": -2.4, "mean": -1.74}, "equal_relaxation_times": {"field along a": -1.51, "field along b": -3.46, "field along c": -2.25, "mean": -2.41}}}, "its_mean_for_equal_paths": {"sign": "All 4 methods with a value have it negative, though they share that assumption.", "range_across_methods_1e-10_m3_C": 0.949, "as_percent_of_their_mean_size": 75.0}, "from_that_mean": {"r²SCAN": {"sign": "as of electrons", "Hall_density_1e22_per_cm3": 5.57, "Hall_density_per_atom": 0.699, "Hall_mobility_for_each_nm_of_path_cm2_V_s": 0.912}, "PBEsol": {"sign": "as of electrons", "Hall_density_1e22_per_cm3": 7.89, "Hall_density_per_atom": 0.99, "Hall_mobility_for_each_nm_of_path_cm2_V_s": 0.668}, "LAK": {"sign": "as of electrons", "Hall_density_1e22_per_cm3": 4.34, "Hall_density_per_atom": 0.545, "Hall_mobility_for_each_nm_of_path_cm2_V_s": 1.16}, "HSE06": {"sign": "as of electrons", "Hall_density_1e22_per_cm3": 3.58, "Hall_density_per_atom": 0.449, "Hall_mobility_for_each_nm_of_path_cm2_V_s": 1.35}}, "by_band_in_r²SCAN_for_equal_paths": {"about": "The bands near the Fermi level, upwards in energy, but for those with next to no part. Two that a screw axis sticks together on a face of the zone count as one.", "bands": [{"percent_of_the_conductivity": 45.7, "part_of_the_mean_Hall_coefficient_1e-10_m3_C": 2.12}, {"percent_of_the_conductivity": 54.3, "part_of_the_mean_Hall_coefficient_1e-10_m3_C": -3.22}, {"percent_of_the_conductivity": 0.1, "part_of_the_mean_Hall_coefficient_1e-10_m3_C": -0.026}]}, "magnetoresistance": {"about": "The rise of the resistivity in a field, in % and to no finer than 0.001, for equal paths. It depends only on the field times the path. A mean is over fields and currents along x, y and z. These values have no lab check.", "transverse_mean": {"r²SCAN": {"100 T nm": 2.4, "1000 T nm": 50.0}, "PBEsol": {"100 T nm": 2.4, "1000 T nm": 51.0}, "LAK": {"100 T nm": 2.4, "1000 T nm": 50.0}, "HSE06": {"100 T nm": 2.4, "1000 T nm": 46.0}}, "longitudinal_mean": {"r²SCAN": {"100 T nm": 1.3, "1000 T nm": 23.0}, "PBEsol": {"100 T nm": 1.2, "1000 T nm": 23.0}, "LAK": {"100 T nm": 1.3, "1000 T nm": 24.0}, "HSE06": {"100 T nm": 1.3, "1000 T nm": 23.0}}, "in_r²SCAN_at_100_T_nm": {"field along x": {"current along x": 1.1, "current along y": 2.3, "current along z": 4.0}, "field along y": {"current along x": 1.7, "current along y": 1.3, "current along z": 3.0}, "field along z": {"current along x": 1.8, "current along y": 1.7, "current along z": 1.5}}}, "Fermi_surface": {"r²SCAN": {"rho_lambda_1e-16_ohm_m2": {"along a": 10.4, "along b": 13.3, "along c": 13.7, "mean": 12.3}, "mean_speed_1e5_m_s": 3.36, "ballistic_conductance_1e15_S_m2": {"(001)": 0.57, "(100)": 0.676, "(010)": 0.58, "(110)": 0.6, "(101)": 0.635, "(011)": 0.579, "(111)": 0.597}}, "PBEsol": {"rho_lambda_1e-16_ohm_m2": {"along a": 9.77, "along b": 13.2, "along c": 13.2, "mean": 11.8}, "mean_speed_1e5_m_s": 3.08, "ballistic_conductance_1e15_S_m2": {"(001)": 0.592, "(100)": 0.71, "(010)": 0.589, "(110)": 0.62, "(101)": 0.664, "(011)": 0.589, "(111)": 0.615}}, "LAK": {"rho_lambda_1e-16_ohm_m2": {"along a": 10.5, "along b": 13.3, "along c": 13.9, "mean": 12.4}, "mean_speed_1e5_m_s": 3.49, "ballistic_conductance_1e15_S_m2": {"(001)": 0.561, "(100)": 0.671, "(010)": 0.581, "(110)": 0.597, "(101)": 0.629, "(011)": 0.579, "(111)": 0.594}}, "HSE06": {"rho_lambda_1e-16_ohm_m2": {"along a": 11.1, "along b": 13.6, "along c": 14.6, "mean": 12.9}, "mean_speed_1e5_m_s": 4.39, "ballistic_conductance_1e15_S_m2": {"(001)": 0.533, "(100)": 0.642, "(010)": 0.564, "(110)": 0.573, "(101)": 0.599, "(011)": 0.563, "(111)": 0.572}}}, "at_0_K": {"Hall_coefficient_1e-10_m3_C": {"r²SCAN": {"equal_mean_free_paths": {"field along a": -0.591, "field along b": -0.615, "field along c": -0.1, "mean": -0.435}, "equal_relaxation_times": {"field along a": -1.46, "field along b": -3.05, "field along c": -1.84, "mean": -2.12}}}, "largest_change_of_a_component_with_finer_meshes_and_sheets_in_r²SCAN": {"equal_mean_free_paths": {"1e-10_m3_C": 0.004, "percent_of_the_largest_component": 0.7}, "equal_relaxation_times": {"1e-10_m3_C": 0.005, "percent_of_the_largest_component": 0.2}}}, "copper_calculated_likewise": {"Hall_coefficient_at_295_K_1e-10_m3_C": {"with_the_phonons'_scattering": {"r²SCAN": -0.399, "PBEsol": -0.389, "RPBE": -0.477}, "equal_mean_free_paths": {"r²SCAN": -0.357, "PBEsol": -0.358, "LAK": -0.35, "HSE06": -0.375}, "equal_relaxation_times": {"r²SCAN": -0.452, "PBEsol": -0.453, "LAK": -0.444, "HSE06": -0.472}}, "transverse_magnetoresistance_at_100_T_nm_percent": {"r²SCAN": 0.027, "PBEsol": 0.027, "LAK": 0.027, "HSE06": 0.028}}, "structure_in_r²SCAN": {"conventional_cell": {"lengths_A": [6.133, 3.2619, 7.5234], "angles_deg": [90.0, 90.0, 90.0]}, "primitive_vectors_A": [[6.133, 0.0, 0.0], [0.0, 3.2619, 0.0], [0.0, 0.0, 7.5234]], "fractional_sites": [["V", 0.042, 0.25, 0.1678], ["V", 0.458, 0.75, 0.6678], ["V", 0.958, 0.75, 0.8322], ["V", 0.542, 0.25, 0.3322], ["V", 0.1389, 0.25, 0.5586], ["V", 0.3611, 0.75, 0.0586], ["V", 0.8611, 0.75, 0.4414], ["V", 0.6389, 0.25, 0.9414], ["P", 0.251, 0.25, 0.8582], ["P", 0.249, 0.75, 0.3582], ["P", 0.749, 0.75, 0.1418], ["P", 0.751, 0.25, 0.6418]]}, "notes_on_the_results": {"doubts": ["In HSE06 the program warned of a possible lower state, with a gap or unpaired spins, though true metals can get that warning too. None was searched for.", "In r²SCAN its bands' parts of the mean Hall coefficient for equal paths nearly cancel, so unequal scattering could change even its sign."]}, "run_times": ["r²SCAN relaxation of the crystal, with a search for lower electronic states, in our DFT code (12 atoms): 987 s on 32 vCPUs (AMD EPYC 9755).", "r²SCAN Fermi sheets at 295 K, with their orbits in a magnetic field, in our DFT code, in which at least one calculation stopped for want of memory: 160 s on 16 vCPUs (AMD EPYC 9755).", "r²SCAN Fermi sheets at 295 K, with their orbits in a magnetic field, in our DFT code (12 atoms): 280 s on 16 vCPUs (Intel Xeon).", "r²SCAN Fermi sheets at 0 K, with their orbits in a magnetic field, in our DFT code, 2 runs (12 atoms): 40 to 111 s each on 16 vCPUs (AMD EPYC, Intel Xeon).", "PBEsol Fermi sheets at 295 K, with their orbits in a magnetic field, in our DFT code, in which at least one calculation stopped for want of memory: 87 s on 16 vCPUs (AMD EPYC).", "PBEsol Fermi sheets at 295 K, with their orbits in a magnetic field, in our DFT code (12 atoms): 108 s on 16 vCPUs (Intel Xeon).", "LAK Fermi sheets at 295 K, with their orbits in a magnetic field, in our DFT code, in which at least one calculation stopped for want of memory: 239 s on 16 vCPUs (Intel Xeon).", "LAK Fermi sheets at 295 K, with their orbits in a magnetic field, in our DFT code (12 atoms): 62 s on 16 vCPUs (AMD EPYC).", "HSE06 Fermi sheets at 295 K, with their orbits in a magnetic field, in our DFT code, in which at least one calculation stopped for want of memory: 134 s on 16 vCPUs (AMD EPYC 9R45).", "HSE06 Fermi sheets at 295 K, with their orbits in a magnetic field, in our DFT code (12 atoms): 77 s on 16 vCPUs (AMD EPYC).", "r²SCAN Fermi sheets at 295 K, for the sum over their triangles, in our DFT code (12 atoms): 506 s on 16 vCPUs (Intel Xeon 6975P-C).", "PBEsol Fermi sheets at 295 K, for the sum over their triangles, in our DFT code (12 atoms): 293 s on 16 vCPUs (AMD EPYC).", "LAK Fermi sheets at 295 K, for the sum over their triangles, in our DFT code (12 atoms): 736 s on 16 vCPUs (Intel Xeon).", "HSE06 Fermi sheets at 295 K, for the sum over their triangles, in our DFT code (12 atoms): 894 s on 16 vCPUs (Intel Xeon)."]}